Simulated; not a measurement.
{"formula": "YMgPd4Ga2", "space_group": "P4/mmm", "property": "optical response and colour of a metal", "method": {"name": "r²SCAN", "program": "dft", "known_error": "In our tests on 21 metals, its reflectance near 633 nm missed the measured one by 4 percentage points in the median, but by 19 to 28 in copper, TiN and AuAl₂, and in an earlier test by 38 in VN."}, "notes": ["The spectrum is that of independent particles, without local fields or spin–orbit coupling. The free electrons' damping isn't calculated, but taken as 0.1 eV. The transitions between bands are smeared by 0.1 eV, and their lifetimes, which would smooth peaks and dips, are left out.", "A reflectance is a flat surface's at normal incidence, and the colour is that of its mirror reflection in daylight. They and ε are means over polarisations. The film is free-standing and has that mean ε, and the sunlight is AM1.5G. The sphere is far smaller than the wavelength, and a value for a range is a mean over photon energy. The dip is the lowest clear local minimum from 390 to 750 nm, and its place is only rough.", "The lowest plasmon is taken as the first energy at which ε₁ rises through zero with an ε₂ under 2, or under 5 if that zero is sharp. The strongest peak of energy loss can lie far higher. Over 8 eV ε₁ often grazes zero, so the plasmon can be many eV wide, and another zero could have counted. Its energy hasn't been tested against measurement."], "values": {"unscreened_plasma_energy_of_free_electrons_eV": 6.04, "least_unscreened_plasma_energy_over_polarisations_eV": 5.67, "polarisation_of_plasmon_and_onset": "none, as they are those of the mean ε", "lowest_plasmon_eV": 12.8, "interband_onset_eV": null, "reflectance_percent": {"450 nm": 39, "550 nm": 46, "633 nm": 47, "650 nm": 50}, "permittivity_at_633_nm": {"ε1": -2.8, "ε2": 10}, "dip_in_reflectance": {"wavelength_nm": 390, "reflectance_percent": 36}, "interband_ε2": {"0.5 eV": 62, "0.75 eV": 23, "1 eV": 9.7, "1.25 eV": 7.6, "1.5 eV": 9.2, "2 eV": 10, "3 eV": 8.2, "5 eV": 6.2}, "plasmonic_quality_−ε1/ε2_at_633_nm": 0.27, "colour_CIELAB": {"L*": 74, "a*": -2, "b*": 8, "C*": 8}, "sunlight_absorbed_by_an_opaque_piece_percent": 37, "daylight_through_a_10_nm_film_percent": 40, "width_of_hyperbolic_range_eV": 0.0, "absorption_of_a_small_sphere_in_water_um2_per_um3": {"400 to 700 nm": 25, "700 to 1350 nm": 7.5}, "mean_interband_ε2_from_800_to_2500_nm": 17}, "structure": {"cell": {"a": 4.514, "c": 6.439}, "sites": [["Y", "1a", 0, 0, 0], ["Mg", "1d", 0.5, 0.5, 0.5], ["Pd", "4i", 0, 0.5, 0.2704], ["Ga", "1b", 0, 0, 0.5], ["Ga", "1c", 0.5, 0.5, 0]], "relaxed_in": "r²SCAN", "starting_structure": "a calculated one from the Open Quantum Materials Database"}, "ground_state": {"method": "r²SCAN", "program": "dft", "energy_above_hull_meV_per_atom": 84, "magnetic_order": "none"}, "notes_on_the_results": {"notes": ["The free electrons' plasma energy is 6.04 eV (6.2 across c and 5.7 along c). The mean ε₁ first rises through zero at 2.67 eV, but with an ε₂ of 7.5 that is too damped to count as a plasmon. The lowest zero that is sharp, or has little loss, is the plasmon at 12.80 eV.", "Up to 8 eV, the mean ε₂ of the transitions between bands has local peaks of 10 at 2.1 eV and 12 at 3.8 eV. It is already over 1 at 0.3 eV, the lowest energy that is looked at, so no onset is given. A clear window, in which it stays under 1 just above the plasmon, is looked for only where the plasmon lies under 5 eV.", "At 633 nm, by axis, ε is −1.6 + 7.2i across c and −5.3 + 17i along c. Depending on the polarisation, it reflects 42% across c and 58% along c, a contrast of 16 points.", "Between 0.5 and 5 eV, a small sphere of it in water absorbs with its most prominent peak at 1.88 eV, where its cross-section for each volume is 24 μm² per μm³ and ε is −3.2 + 6.7i for the polarisation that absorbs most. By 5 eV that cross-section has risen further, to 78. The sphere's plasmon needs ε₁ near −3.5 and a small ε₂.", "From 2.31 eV to 3.14 eV, ε₁ is negative for one polarisation and positive for another, and that is the widest of several such stretches. But to count as hyperbolic it has to be larger in size than ε₂ in both, and no such range is 0.05 eV wide. Within that stretch it comes nearest at 2.82 eV, where ε is 3.3 + 8.2i across c and −2.8 + 6.7i along c."]}, "run_times": {"this_property": ["r²SCAN single point with independent-particle optics (8 atoms, 490 k-points, 245-point k-mesh for the optics, 127 bands, k·p interpolation between the k-points): 70 s on 4 vCPUs (Intel Xeon)."]}}